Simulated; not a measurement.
{"formula": "CsYP2O7", "space_group": "P2_1/c", "property": "electronic permittivity and Born charges", "method": {"name": "HSE06 perturbation theory, with the ions held, on the structure from r²SCAN", "program": "dft", "known_error": "In our tests of HSE06 on 19 crystals without moments, the electronic permittivity was typically 2% from the measured one, and at worst 35% too low."}, "notes": ["The indices and the reflectance, at normal incidence, hold well below the gap and above the vibrations, and the polarisability is by Clausius and Mossotti's relation. A single permittivity is a mean over directions, and the single index and the reflectance follow from the mean electronic permittivity. The principal indices are listed lowest first, and the birefringence is their spread.", "Tensors have x along a and y in the plane of a and b, and a Born tensor is that of the atom at its site's listed position, with a row for each direction of the field. An element's sites are numbered in the structure's order.", "The structure's stability wasn't tested in HSE06.", "The remaining notes are on the crystal's structure and ground state.", "The gap in r²SCAN is typically 20 to 30% too narrow, by our tests."], "structure": {"cell": {"a": 7.927, "b": 10.96, "c": 8.811, "beta": 104.36}, "sites": [["Cs", "4e", 0.1976, 0.1877, 0.0544], ["Y", "4e", 0.2364, 0.5989, 0.2532], ["P", "4e", 0.1305, 0.5977, 0.8214], ["P", "4e", 0.4264, 0.6309, 0.6833], ["O", "4e", 0.0042, 0.5042, 0.728], ["O", "4e", 0.084, 0.7262, 0.7587], ["O", "4e", 0.149, 0.5881, 0.9953], ["O", "4e", 0.319, 0.5633, 0.7938], ["O", "4e", 0.3275, 0.6057, 0.5159], ["O", "4e", 0.395, 0.0716, 0.7722], ["O", "4e", 0.4386, 0.7347, 0.2265]], "relaxed_in": "r²SCAN", "starting_structure": "a calculated one from the Materials Project"}, "values": {"electronic_permittivity": 2.45, "refractive_index": 1.57, "principal_refractive_indices": [1.562, 1.565, 1.571], "birefringence": 0.009, "reflectance_below_the_gap": 0.049, "electronic_polarisability_Å3_per_formula_unit": 14.4, "electronic_permittivity_tensor": [[2.44, 0, 0], [0, 2.45, 0], [0, 0, 2.47]], "born_charges_e": [{"site": "Cs", "mean": 1.32, "tensor": [[1.39, 0, 0.1], [0.01, 1.27, 0.08], [0.1, 0.08, 1.3]]}, {"site": "Y", "mean": 3.97, "tensor": [[3.56, -0.15, 0.01], [0.26, 4.18, -0.16], [0.13, -0.08, 4.17]]}, {"site": "P1", "mean": 3.61, "tensor": [[3.52, 0.37, 0.06], [0.37, 3.52, 0.13], [-0.54, 0.08, 3.8]]}, {"site": "P2", "mean": 3.61, "tensor": [[3.87, -0.15, -0.27], [-0.46, 3.41, 0.21], [0.1, 0.25, 3.56]]}, {"site": "O1", "mean": -1.83, "tensor": [[-2.07, -0.82, -0.32], [-0.87, -1.98, -0.39], [-0.21, -0.35, -1.45]]}, {"site": "O2", "mean": -1.76, "tensor": [[-1.39, -0.22, -0.03], [-0.21, -2.53, 0.27], [0.05, 0.31, -1.35]]}, {"site": "O3", "mean": -1.81, "tensor": [[-1.05, -0.07, 0.14], [-0.07, -1.11, 0.01], [0.16, 0.04, -3.27]]}, {"site": "O4", "mean": -1.75, "tensor": [[-2.71, -0.18, 0.76], [-0.12, -1.17, 0.12], [0.9, 0.12, -1.37]]}, {"site": "O5", "mean": -1.79, "tensor": [[-1.19, -0.02, -0.16], [-0.01, -1.18, -0.21], [-0.36, -0.25, -3.01]]}, {"site": "O6", "mean": -1.83, "tensor": [[-2.35, -0.97, -0.3], [-0.9, -1.96, -0.15], [-0.31, -0.14, -1.19]]}, {"site": "O7", "mean": -1.74, "tensor": [[-1.57, -0.36, 0], [-0.52, -2.45, 0.43], [-0.03, 0.45, -1.19]]}]}, "ground_state": {"method": "r²SCAN", "program": "dft", "energy_above_hull_meV_per_atom": 0, "magnetic_order": "none"}, "run_times": {"this_property": ["HSE06 single point (44 atoms, 4 k-points): 32 s on 16 vCPUs (Intel Xeon).", "HSE06 DFPT permittivity and Born charges with their ground state (44 atoms, 4 k-points, further k-points of its own for the field's response): 2.5 min on 32 vCPUs (Intel Xeon).", "Together these used 90 vCPU-minutes."]}}